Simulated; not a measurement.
{"formula": "YIr4In", "space_group": "F-43m", "property": "plasma frequency and Fermi velocity", "method": {"name": "r²SCAN", "program": "The DFT code and BoltzTraP2 26.3.1", "known_error": "In our tests on 28 metals, its plasma frequencies missed the measured ones by 13% in the median and were mostly too high, most of all in the magnets Fe and FeSn, at 1.7 and 2.6 times the measured."}, "notes": ["BoltzTraP2 interpolated the bands from 172 irreducible k-points. The sums over the Fermi surface are at 300 K, without spin–orbit coupling. The plasma frequency is Drude's, unscreened. All electrons are taken to have one mean free path λ, which isn't calculated. Correlations that make electrons heavier are left out."], "values": {"plasma_frequency_eV": 3.43, "rms_fermi_velocity_1e5_m_per_s": 2.79, "resistivity_times_mean_free_path_1e-16_ohm_m2": 12.4}, "structure": {"cell": {"a": 7.473}, "sites": [["Y", "4a", 0, 0, 0], ["Ir", "16e", 0.6244, 0.6244, 0.6244], ["In", "4c", 0.25, 0.25, 0.25]], "relaxed_in": "r²SCAN", "starting_structure": "a calculated one from the Alexandria database"}, "ground_state": {"method": "r²SCAN", "program": "dft", "energy_above_hull_meV_per_atom": 71, "magnetic_order": "none"}, "notes_on_the_results": {"notes": ["On their own k-mesh, these sums have 1.00 states per eV and atom at the Fermi level."]}, "run_times": {"this_property": ["r²SCAN single point with band energies, 5 runs (6 atoms, 432 k-points): from 10 s (bands at 35 k-points) to 53 s (bands at 320 k-points) on 4 vCPUs (Intel Xeon), summing to 2.2 min.", "BoltzTraP2, band interpolation and Boltzmann transport, 3 runs (6 atoms, 6 bands): from 5 s (172 irreducible k-points) to 6 s (73 irreducible k-points) on 4 vCPUs (Intel Xeon), summing to 17 s.", "Together these used 9.8 vCPU-minutes."]}}